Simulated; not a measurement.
{"formula": "C13H13NO3", "space_group": "P2_1", "property": "spin–orbit splittings at the band edges", "method": {"name": "r²SCAN with spin–orbit coupling", "program": "dft", "known_error": "In our tests on 11 semiconductors with no atom heavier than tellurium, r²SCAN's split-off energies were typically 5% under the measured ones (in Carrier and Wei, arXiv:cond-mat/0403409), while its gaps are usually too narrow, and its spin splittings have had only one test against measurement (Sakano et al., arXiv:1205.3005)."}, "notes": ["The bands, and so the gap, were made self-consistent with spin–orbit coupling, with no atom moved.", "Coordinates of k are in the reciprocal axes of the conventional cell.", "The remaining notes are on the crystal's structure and ground state.", "In a crystal of molecules, the gap in r²SCAN+rVV10 was typically 35 to 45% narrower than by G₀W₀ in our tests."], "values": {"r²SCAN_gap_without_the_coupling_eV": 3.29, "r²SCAN_gap_with_the_coupling_eV": 3.29, "valence_top_at": "zone-boundary point k = (0.5, 0, −0.5)", "conduction_bottom_at": "near k = (0.25, 0, 0)", "valence_spin_splitting_meV": 0, "valence_spin_splitting_coefficient_α_eV_Å": "under 0.05", "conduction_spin_splitting_meV": 0}, "structure": {"cell": {"a": 8.068, "b": 6.274, "c": 10.548, "beta": 92.81}, "sites": [["C", "2a", 0.0209, 0.0055, 0.1557], ["C", "2a", 0.0522, 0.1573, 0.811], ["C", "2a", 0.0847, 0.8102, 0.1732], ["C", "2a", 0.0896, 0.2913, 0.4946], ["C", "2a", 0.1622, 0.5, 0.8316], ["C", "2a", 0.2785, 0.5234, 0.9495], ["C", "2a", 0.2976, 0.5216, 0.4205], ["C", "2a", 0.339, 0.3785, 0.3259], ["C", "2a", 0.3558, 0.2091, 0.8542], ["C", "2a", 0.3741, 0.7219, 0.4286], ["C", "2a", 0.4532, 0.4395, 0.2381], ["C", "2a", 0.4744, 0.1405, 0.7572], ["C", "2a", 0.4861, 0.7804, 0.34], ["H", "2a", -0.0042, 0.3021, 0.5647], ["H", "2a", 0.0299, 0.283, 0.3995], ["H", "2a", 0.0855, 0.1535, 0.1407], ["H", "2a", 0.166, 0.1498, 0.5138], ["H", "2a", 0.2134, 0.7629, 0.1723], ["H", "2a", 0.1994, 0.608, 0.7564], ["H", "2a", 0.2197, 0.459, 0.033], ["H", "2a", 0.2834, 0.2217, 0.3201], ["H", "2a", 0.3219, 0.6851, 0.9684], ["H", "2a", 0.3372, 0.0795, 0.9223], ["H", "2a", 0.3433, 0.8288, 0.5048], ["H", "2a", 0.4566, 0.4366, 0.6546], ["H", "2a", 0.4842, 0.3288, 0.1637], ["O", "2a", 0.0485, 0.962, 0.8103], ["O", "2a", 0.1862, 0.4808, 0.5091], ["O", "2a", 0.4186, 0.3968, 0.9181], ["N", "2a", 0.1937, 0.2777, 0.8011]], "relaxed_in": "r²SCAN+rVV10", "starting_structure": "a measured one from the Crystallography Open Database"}, "ground_state": {"method": "r²SCAN+rVV10", "program": "dft", "energy_above_hull_meV_per_atom": 236, "magnetic_order": "none"}, "notes_on_the_results": {"notes": ["Without the coupling, neither edge is a threefold level that lies clear of the other bands, so no split-off energy is given.", "Spins at the valence edge: the band's two branches lie within 1 meV of each other. Near the zone-boundary point k = (0.5, 0, −0.5) they have no splitting that is linear in k, or one with a coefficient under 0.05 eV Å.", "Spins at the conduction edge: the band's two branches lie within 1 meV of each other. The edge lies 0.195 Å⁻¹ from Γ, where time reversal makes them meet, and 3.9 meV lower than the band there. That is more than the splitting, so the edge has been moved by something else, and no linear coefficient describes it.", "The remaining notes are on the crystal's structure and ground state.", "Its volume ends 7% smaller than in the measured structure from which it began. The calculation leaves out thermal and zero-point expansion."]}, "run_times": {"this_property": ["r²SCAN single point, 2 runs (60 atoms): 5 s (18 k-points) and 10 s (72 k-points) on 16 vCPUs (AMD EPYC).", "r²SCAN single point with band energies, 2 runs (60 atoms, 18 k-points): 20 s (bands at 21 k-points) and 43 s (bands at 54 k-points) on 16 vCPUs (Intel Xeon).", "r²SCAN+SOC single point with band energies (60 atoms, 18 k-points, with a search for the band edges over many further k-points): 2.0 min on 16 vCPUs (Intel Xeon).", "Together these used 53 vCPU-minutes."]}}